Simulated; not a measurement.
{"material": "perovskite SrSnO₃, as a (001) film at +3% biaxial strain", "wanted": "its permittivity, soft modes and gap, as a capacitor's dielectric", "series": ["perovskite SrMO₃, as a (001) film at +3% biaxial strain: M changes", "perovskite ASnO₃, as a (001) film at +3% biaxial strain: A changes", "perovskite SrSnO₃, as a (001) film under biaxial strain: the strain changes"], "method": "Plane-wave PAW DFT in VASP 6.6.1 (a patched build, r10), at 0 K and without spin, in a neutral periodic cell, Sr₄Sn₄O₁₂. It has a cutoff of 600 eV, mostly the GW potentials, a correction for Pulay stress, and 16 k-points, moved a quarter of a step off Γ. The learned potential PET-MAD searched for distortions from 34 shaken starts, in 2 orientations, and PBEsol relaxed its lowest 2 minima and went on from the lowest. Each functional relaxed the atoms and the lattice itself, and went on downhill wherever a vibration at Γ was unstable, alone or with a strain, whose stiffness was taken from the learned potential. So only distortions with this cell's period were tried. The film is a bulk cell with no surfaces, which can stretch and shear out of its plane. Its strain is counted from the stress-free cell's lattice in the same functional, made cubic at its own volume, and is positive in tension. Force constants are by central differences: along all 57 directions in PBEsol, and along the soft and polar ones (10 in r²SCAN+rVV10 and 10 in the LDA) in the others, with PBEsol's between the rest. Optical permittivities and Born charges are by perturbation theory, which VASP doesn't have for meta-GGAs. So each permittivity that is labelled r²SCAN+rVV10 has that functional's structure and forces, but PBEsol's optical part and Born charges on that structure. For fields of 1 MV/cm, the atoms are relaxed at fixed strain under the field's forces on their zero-field Born charges, with the symmetry that the field leaves. Gaps are on a finer mesh through Γ. A hybrid's is for the r²SCAN+rVV10 structure, as PBEsol's gap there plus the hybrid's change from it on a coarse mesh. The dielectric-dependent hybrid is PBE0 with its share of exact exchange set to 1 over PBEsol's mean optical permittivity there.", "definitions": "Permittivities are relative and at fixed strain, for one domain with classical ions at 0 K, and have no part from moving walls, hopping defects or carriers. a, b and c are the conventional axes of the ideal perovskite structure, as this cell deforms them. Where it shears them, values along a, b and c are along the three perpendicular directions that lie nearest to them. A mean is a third of the trace. A numerical range is for every force constant being 0.1 eV/Å² stiffer or softer, and a permittivity is given as over a value where a direction that carries a dipole is too flat to resolve. The permittivity between two fields is the change in electric displacement over the change in field, each applied to the relaxed cell. An axis's soft mode is the lowest transverse vibration that gives at least a tenth of the ions' permittivity along it, or else the one that gives most. Where several give about a tenth, a slight change in the forces can change which that is. Even with no strain, a film's plane can split equal vibrations, and so their share. A negative frequency is an imaginary one. A polar distortion is one that allows a polarisation which the ions on their ideal sites wouldn't, and may be only a dopant's off-centring. Shifts are from the nearest ideal sites, less the anions' mean shift. Their polarisation has no part from the electrons, and includes that of the atoms that move around a dopant or vacancy, which isn't ferroelectricity. Space groups hold within 0.012 Å, and coordinations are Hoppe's effective ones. A cell's framework is the bonds of the cations on Sn's sites, up to 1.3 times each one's mean length. The cell counts as its phase while it keeps most of the ideal framework's bonds, gains few others, and keeps roughly its shape, so it may be tilted, distorted, or rebuilt around a dopant.", "known_errors": ["Against measurements, where the first method is judged by marks that were set beforehand. In these checks alone, a cell with any polar distortion counts as having a 1/ε of 0, since none of the measured crystals is ferroelectric.", "1/ε of zirconates, hafnates, scandates and like perovskites at room temperature, in r²SCAN+rVV10, PBEsol and the LDA: 22 values are off by a mean 10%, 13% and 11%, or with signs −2.5%, −8% and −2.3% (mark 20%). That passes.", "1/ε between undoped oxides or their axes, in r²SCAN+rVV10, PBEsol and the LDA: 20 changes are off by 23%, 24% and 26% of their mean size (mark 50%); the sign is right in 20, 20 and 20 of 20 (mark 80%). That passes. Scored again afterwards, with each polar cell's own permittivity: 20 changes are off by 24%, 26% and 26% of their mean size; the sign is right in 20, 19 and 20 of 20.", "Anatase's soft mode under strain, with no measurement on strained rutile, in r²SCAN+rVV10, PBEsol and the LDA: 3 changes are off by 113%, 121% and 62% of their mean size (mark 50%); the sign is right in 3, 3 and 3 of 3 (mark 100%). That misses.", "The permittivity in a field has no check against measurements for such oxides.", "Undoped oxides' soft modes at room temperature, in r²SCAN+rVV10, PBEsol and the LDA: 11 values are off by a mean 17%, 27% and 15%, or with signs −14%, −27% and −9% (mark 15%). That misses.", "Lattice constants from rutile to RuO₂, IrO₂ and SnO₂, in r²SCAN+rVV10, PBEsol and the LDA: 6 changes are off by 10%, 17% and 16% of their mean size (mark 20%); the sign is right in 6, 6 and 6 of 6 (mark 100%). That passes.", "Undoped oxides' lattice constants at room temperature, in r²SCAN+rVV10, PBEsol and the LDA: 12 values are off by a mean 0.2%, 0.3% and 1.2%, or with signs −0.2%, −0.3% and −1.2% (mark 0.5%). That passes.", "Undoped oxides' optical permittivity, which for the first method is PBEsol's on its structure, in r²SCAN+rVV10, PBEsol and the LDA: 7 values are off by a mean 15%, 16% and 15%, or with signs 15%, 16% and 15% (mark 10%). That misses.", "Undoped oxides' gaps, mostly optical ones, in HSE06, the dielectric-dependent hybrid, r²SCAN+rVV10, PBEsol and the LDA: 18 values are off by a mean 8%, 6%, 29%, 42% and 40%, or with signs −2.6%, 3.0%, −29%, −42% and −40% (mark 10%); 11 changes are off by 38%, 20%, 38%, 48% and 43% of their mean size (mark 50%); the sign is right in 10, 11, 10, 9 and 10 of 11 (mark 80%). That passes.", "A ferroelectric cell's permittivity is that of one frozen domain. So a dopant or strain that makes it more polar can lower it here, and yet raise it at room temperature, by bringing the Curie point nearer. No such permittivity has a check against measurements.", "A finer k-mesh moved a soft mode's force constant by up to 0.1 eV/Å² in rutile, anatase and SrTiO₃, which is about 3% of a permittivity of 100, and 30% of one of 1,000. Equivalent axes can differ by as much. Four cases were repeated whole on finer meshes, which moved their gaps by under 1%.", "In the first 63 repeats in Quantum ESPRESSO, with other potentials, PBEsol's 1/ε differed by a median 3%. Soft crystals differed more: KTaO₃'s permittivity was about 330 here and 2,500 there, and BaO's 109 and 75.", "The learned potential slightly favours polar forms. Of the first 135 cells that were searched again from another seed, two ended lower, by 1 and 4 meV per formula unit. "], "static_permittivity_normal_to_the_film": {"r²SCAN+rVV10": 15.5, "PBEsol": 17.0, "LDA": 15.9}, "static_permittivity_along_a_b_c": {"r²SCAN+rVV10": [20.5, 20.5, 15.5], "PBEsol": [21.1, 21.1, 17.0], "LDA": [19.3, 19.3, 15.9]}, "mean_static_permittivity": {"r²SCAN+rVV10": 18.8, "PBEsol": 19.7, "LDA": 18.2}, "principal_static_permittivities": {"r²SCAN+rVV10": [15.5, 17.4, 23.5], "PBEsol": [17.0, 19.0, 23.2], "LDA": [15.9, 17.5, 21.1]}, "optical_permittivity_along_a_b_c": {"PBEsol on the r²SCAN+rVV10 structure": [4.67, 4.67, 4.54], "PBEsol": [4.73, 4.73, 4.61], "LDA": [4.58, 4.58, 4.45]}, "normal to the film": {"static_permittivity's_numerical_range": {"r²SCAN+rVV10": [15.3, 15.8], "PBEsol": [16.7, 17.4], "LDA": [15.6, 16.2]}, "permittivity_between_fields_of_±1_MV_per_cm": {"r²SCAN+rVV10": 15.6, "PBEsol": 16.9, "LDA": 15.8}, "polarisation_gained_in_each_field_uC_per_cm2": {"r²SCAN+rVV10": [1.29, 1.29], "PBEsol": [1.41, 1.41], "LDA": [1.31, 1.31]}, "energy_stored_in_each_field_J_per_cm3": {"r²SCAN+rVV10": [0.65, 0.65], "PBEsol": [0.7, 0.7], "LDA": [0.64, 0.64]}}, "soft_mode_along_a_b_c_per_cm": {"r²SCAN+rVV10": [133, 133, 133], "PBEsol": [139, 139, 126], "LDA": [147, 147, 133]}, "its_share_of_the_ions'_permittivity": {"r²SCAN+rVV10": [0.25, 0.25, 0.45], "PBEsol": [0.17, 0.17, 0.45], "LDA": [0.16, 0.16, 0.44]}, "the_cell's_lowest_and_highest_optical_vibration_per_cm": {"PBEsol": [82, 681]}, "gap_eV": {"r²SCAN+rVV10": 2.28, "PBEsol": 1.7, "LDA": 1.93, "HSE06": 3.21, "dielectric-dependent hybrid": 3.64}, "dielectric-dependent_hybrid's_share_of_exact_exchange": 0.216, "space_group": {"r²SCAN+rVV10": "Pnma", "PBEsol": "Pnma", "LDA": "Pnma"}, "a_b_c_A": {"r²SCAN+rVV10": [4.159, 4.159, 3.954], "PBEsol": [4.166, 4.166, 3.959], "LDA": [4.126, 4.126, 3.919]}, "angles_deg": {"r²SCAN+rVV10": [90.0, 90.0, 90.0], "PBEsol": [90.0, 90.0, 90.0], "LDA": [90.0, 90.0, 90.0]}, "volume_per_formula_unit_A3": {"r²SCAN+rVV10": 68.38, "PBEsol": 68.69, "LDA": 66.72}, "mean_polar_shift_of_Sn_along_a_b_c_A": {"r²SCAN+rVV10": [0.0, 0.0, 0.0], "PBEsol": [0.0, 0.0, 0.0], "LDA": [0.0, 0.0, 0.0]}, "mean_angle_at_the_anions_that_join_octahedra_deg": {"r²SCAN+rVV10": 158.1, "PBEsol": 155.8, "LDA": 155.6}, "as_a_film": {"normal_along_a_b_c": [0.0, 0.0, 1.0], "mean_stress_in_the_plane_GPa": {"r²SCAN+rVV10": 8.3, "PBEsol": 7.6, "LDA": 8.2}, "energy_over_the_stress-free_cell_meV_per_formula_unit": {"r²SCAN+rVV10": 104.0, "PBEsol": 95.3, "LDA": 100.0}}, "what_explains_them_in_r²SCAN+rVV10": {"by_element": {"Sr": {"mean_bond_A": 2.704, "shortest_bond_A": 2.537, "coordination": 8.3, "largest_shift_A": 0.15, "mean_PBEsol_born_charge_along_a_b_c_e": [2.56, 2.56, 2.46]}, "Sn": {"mean_bond_A": 2.079, "shortest_bond_A": 2.029, "coordination": 5.9, "largest_shift_A": 0.0, "mean_PBEsol_born_charge_along_a_b_c_e": [4.37, 4.37, 4.21]}, "O": {"largest_shift_A": 0.46, "mean_PBEsol_born_charge_along_a_b_c_e": [-2.31, -2.31, -2.22]}}, "framework's_bonds": {"ideal": 24, "lost": 0, "new": 0}, "valence_edge": {"over_the_mean_potential_at_the_oxygen_cores_eV": 121.79, "elements'_shares": {"O": 0.95}}, "conduction_edge": {"over_the_mean_potential_at_the_oxygen_cores_eV": 124.07, "elements'_shares": {"O": 0.51, "Sn": 0.45}}}, "changes": {"from": "perovskite SrSnO₃, as a (001) film at 0% biaxial strain", "1000 over the static permittivity normal to the film": {"r²SCAN+rVV10": 1.6, "PBEsol": -1.3, "LDA": -0.8, "methods_agree_on_the_sign": "no"}, "1000 over the mean static permittivity": {"r²SCAN+rVV10": -9.1, "PBEsol": -7.5, "LDA": -7.0, "methods_agree_on_the_sign": "yes"}, "the permittivity between fields of ±1 MV/cm normal to the film": {"r²SCAN+rVV10": -0.2, "PBEsol": 0.3, "LDA": 0.2, "methods_agree_on_the_sign": "too close to tell"}, "the gap, in eV": {"r²SCAN+rVV10": -0.39, "PBEsol": -0.3, "LDA": -0.33, "HSE06": -0.42, "dielectric-dependent hybrid": -0.5, "methods_agree_on_the_sign": "yes"}}, "wholly_in_r²SCAN+rVV10": {"no_result": "The runs in finite fields, for r²SCAN+rVV10's own optical permittivity and Born charges, hadn't converged, since those charges were far from adding up to zero."}, "r²SCAN+rVV10_structure": {"cell_A": [[4.159, 4.159, 0.0], [4.159, -4.159, 0.0], [0.0, 0.0, -7.908]], "fractional_positions": {"Sr": "0.9946 0.9745 0.5000; 0.0054 0.0255 0.0000; 0.5054 0.4745 0.5000; 0.4946 0.5255 0.0000", "Sn": "0.0000 0.5000 0.7500; 0.0000 0.5000 0.2500; 0.5000 0.0000 0.7500; 0.5000 0.0000 0.2500", "O": "0.0760 0.5169 0.5000; 0.9240 0.4831 0.0000; 0.2744 0.2739 0.7883; 0.4240 0.0169 0.5000; 0.2744 0.2739 0.2117; 0.5760 0.9831 0.0000; 0.2256 0.7739 0.7883; 0.2256 0.7739 0.2117; 0.7744 0.2261 0.7117; 0.7256 0.7261 0.7117; 0.7744 0.2261 0.2883; 0.7256 0.7261 0.2883"}}, "run_times": ["a search with the learned potential PET-MAD, 2 runs (20 atoms): 63 to 77 s each on 16 vCPUs (AMD EPYC, Intel Xeon).", "PBEsol relaxation in VASP, 5 runs (20 atoms): 148 to 254 s each on 16 vCPUs (AMD EPYC, Intel Xeon).", "PBEsol forces on displaced atoms in VASP, 4 runs (20 atoms): 602 to 1,072 s each on 16 vCPUs (AMD EPYC).", "r²SCAN+rVV10 relaxation in VASP, 2 runs (20 atoms): 648 to 1,104 s each on 16 vCPUs (AMD EPYC).", "PBEsol permittivity and Born charges by perturbation theory in VASP, 3 runs (20 atoms): 2,050 to 2,349 s each on 16 vCPUs (AMD EPYC).", "r²SCAN+rVV10 forces on displaced atoms in VASP, 5 runs (20 atoms): 647 to 982 s each on 16 vCPUs (AMD EPYC).", "r²SCAN+rVV10 relaxation under constant forces in VASP (20 atoms): 594 s on 16 vCPUs (Intel Xeon).", "r²SCAN+rVV10 levels on a fine mesh in VASP (20 atoms): 244 s on 16 vCPUs (AMD EPYC).", "PBEsol relaxation under constant forces in VASP (20 atoms): 201 s on 16 vCPUs (AMD EPYC).", "PBEsol levels on a fine mesh in VASP, 3 runs (20 atoms): 115 to 277 s each on 16 vCPUs (AMD EPYC, Intel Xeon).", "LDA relaxation in VASP, 2 runs (20 atoms): 168 to 261 s each on 16 vCPUs (AMD EPYC).", "LDA forces on displaced atoms in VASP, 3 runs (20 atoms): 197 to 669 s each on 16 vCPUs (AMD EPYC, Intel Xeon).", "LDA permittivity and Born charges by perturbation theory in VASP (20 atoms): 1,878 s on 16 vCPUs (AMD EPYC).", "LDA relaxation under constant forces in VASP (20 atoms): 182 s on 16 vCPUs (AMD EPYC).", "LDA levels on a fine mesh in VASP (20 atoms): 191 s on 16 vCPUs (AMD EPYC).", "HSE06 single point in VASP, 2 runs (20 atoms): 534 to 765 s each on 32 vCPUs (Intel Xeon).", "dielectric-dependent hybrid single point in VASP (20 atoms): 790 s on 32 vCPUs (AMD EPYC).", "r²SCAN+rVV10 permittivity and Born charges in finite fields in VASP (20 atoms): 2,496 s on 32 vCPUs (AMD EPYC)."]}